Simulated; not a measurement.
{"formula": "Na2VF6", "space_group": "C2/m", "property": "effective masses", "method": {"name": "r²SCAN+U without spin–orbit coupling or phonons, as the bare bands' conductivity masses, averaged over each edge's carriers at 300 K", "program": "The DFT code and BoltzTraP2 26.3.1"}, "notes": ["A carrier's mass is the harmonic mean over directions.", "The distance to the next band is the least at one k-point, among the states within 0.1 eV of the edge.", "A density-of-states mass is that of one band with both spins which would hold as many carriers.", "The moments are held in their order, which a real crystal may have lost at 300 K. Another order, even of nearly the same energy, can halve or double a heavy mass.", "Values are capped at 50 mₑ. A heavier mass is only rough, and the interpolation's noise can make it far too light.", "These masses can depend strongly on the U, and with the same U two codes differed by a quarter in one of our tests. Real carriers in such a crystal may hop as small polarons, which are left out.", "Coordinates of k are in the reciprocal axes of the conventional cell.", "The remaining notes are on the crystal's structure and ground state.", "In our tests on five chlorides and bromides, the gap in r²SCAN with a U was up to 1.5 eV too narrow. We have tested no fluoride, whose gap may be several eV too narrow.", "r²SCAN+U can choose the wrong magnetic order, or give one to a crystal that really has none.", "A U can give moments to a compound with one d electron that really has none, as it does the metal SrVO₃, and VO₂, whose ions really pair.", "With a U, an order of the d orbitals can distort a crystal far more than it really does."], "caution": "Some of these results are doubtful; see the notes after them.", "values": {"electron_mass_mₑ": 25, "electron_masses_by_direction_mₑ": {"at 5° from the normal to the ab plane": 17, "at 5° from a": 26, "along b": 46}, "electron_density_of_states_mass_mₑ": 18, "effective_density_of_conduction_states_at_300_K_per_cm3": 1.9e+21, "conduction_bottom_at": "zone-boundary point k = (0, 1, 0.5)", "distance_to_the_next_conduction_band_of_its_spin_eV": 0.0, "distance_to_the_conduction_bottom_of_the_other_spin_eV": 0.74, "hole_mass_mₑ": 13, "hole_masses_by_direction_mₑ": {"at 21° from the normal to the ab plane": 8.0, "at 20° from [10−1]": 12, "along b": "over 50"}, "hole_density_of_states_mass_mₑ": 7.0, "effective_density_of_valence_states_at_300_K_per_cm3": 4.7e+20, "valence_top_at": "zone-boundary point k = (0, 1, 0)", "distance_to_the_next_valence_band_of_its_spin_eV": 2.64, "distance_to_the_valence_top_of_the_other_spin_eV": 2.73}, "structure": {"cell": {"a": 5.351, "b": 9.169, "c": 4.607, "beta": 90.31}, "sites": [["Na", "4g", 0, 0.3333, 0], ["V", "2c", 0, 0, 0.5], ["F", "4i", 0.2869, 0, 0.7336], ["F", "8j", 0.1436, 0.141, 0.2691]], "relaxed_in": "r²SCAN+U (U = 1 eV on V)", "starting_structure": "a calculated one, made by putting other elements into a structure from the Materials Project or the Crystallography Open Database and relaxing it with the learned potential PET-OMat"}, "ground_state": {"method": "r²SCAN+U", "program": "dft", "energy_above_hull_meV_per_atom": 19, "magnetic_order": "ferromagnetic", "kind_of_order_is_decided_in_this_method": false}, "notes_on_the_results": {"notes": ["Holes, whose edge lies at the zone-boundary point k = (0, 1, 0): 8.04 mₑ at 21° from the normal to the ab plane, 12.4 at 20° from [10−1] and 51 along b, with a harmonic mean of 13.4. Their density-of-states mass, that of one band with both spins which would hold as many carriers as all their valleys do, is 7.02 mₑ. At the edge's own wavevector, the next band of its spin lies 2.85 eV lower. Among the states within 0.1 eV of the edge, that vertical distance falls to about 2.64 eV. The other spin's edge lies about 2.73 eV lower.", "The gap of these bands, 1.36 eV, is well under HSE06's, 3.28, but HSE06 can overstate the gaps of such compounds, so either may be the nearer.", "The remaining notes are on the crystal's structure and ground state.", "The crystal's structure is within 0.1 Å of space group P-31m.", "The crystal's relaxation began in space group P-31m with 9 atoms in the primitive cell, and didn't keep that symmetry.", "The crystal lies 19 meV per atom above another structure of this formula, one built by analogy with a form of Na₂NbF₆, in space group P4_2/mnm.", "The magnetic order is undecided, since the lowest states are too close to rank with confidence.", "The gap depends on the order: in r²SCAN+U and on the same k-points, another state, with opposed spins and no net moment, has a gap that is 0.08 eV wider."], "on_the_method": {"known_error": "We have no test on magnets or on bands as narrow as its electrons' and holes', whose masses depend strongly on the functional and the U, and whose real carriers often hop as small polarons."}}, "run_times": {"this_property": ["r²SCAN+U single point with band energies, 4 runs (9 atoms, 360 k-points, spin-polarised): from 13 s (bands at 150 k-points) to 37 s (bands at 264 k-points) on 16 vCPUs (Intel Xeon), summing to 1.9 min.", "BoltzTraP2, band interpolation and Boltzmann transport (9 atoms, 3 bands, 374 irreducible k-points): 4 s on 4 vCPUs (AMD EPYC).", "Together these used 30 vCPU-minutes."]}}